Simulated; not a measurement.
{"formula": "Mg8Pt2Zn", "space_group": "Immm", "property": "orbital make-up of the electronic states", "method": {"name": "r²SCAN, with Löwdin's projections of the states", "program": "our DFT code", "known_error": "In our tests on 61 crystals, our DFT code and VASP agreed within 0.05 eV on a centre and 1 point on a share nine times in ten, but another choice of orbitals often changes a share by 10 to 60% of itself, and typically moves a centre by 0.1 eV, or by 0.3 for an early metal's d and 0.7 for a metal's p."}, "notes": ["Our DFT code projects the states on free atoms' orbitals, made orthogonal by Löwdin's method, and our own script averages over energy, so counts and shares are approximate.", "A shell's centre is the mean energy of the middle 80% of its filled states, over all its element's atoms, and its marks are the means around their 10% and 90% points. Its count includes its share of the bonds, so a formally empty shell has one too.", "In our tests against measurement (in arXiv:1505.05245 and arXiv:2007.11150), r²SCAN put the d states of Zn and Cd 1.6 to 3.2 eV too high.", "Energies are from the Fermi level, and states are counted down to −12 eV, or −17 for Zn 3d. A shell may have gaps between its marks, so its centre is a mean and needn't be a level. Weight in a distant band can pull a mark far out, and the centre too.", "Densities of states are of both spins, and are converged to about 5%, except beside narrow peaks and in dips. Those at the Fermi level are averaged over about 0.1 eV, so beside a steep edge they take in its tail.", "These states are calculated without spin–orbit coupling, which would split Pt 5d."], "caution": "Some of these results are doubtful; see the notes after them.", "structure": {"cell": {"a": 4.427, "b": 7.353, "c": 12.602}, "sites": [["Mg", "4g", 0, 0.313, 0], ["Mg", "4i", 0, 0, 0.1484], ["Mg", "8l", 0, 0.216, 0.3384], ["Pt", "4j", 0.5, 0, 0.3084], ["Zn", "2b", 0, 0.5, 0.5]], "relaxed_in": "r²SCAN", "starting_structure": "a calculated one from the Alexandria database"}, "values": {"filled_shells": {"Pt 5d": {"electrons_per_atom": 9.5, "centre_eV": -3.42, "lower_mark_eV": -4.2, "upper_mark_eV": -2.5}, "Zn 3d": {"electrons_per_atom": 10.0, "centre_eV": -7.46, "lower_mark_eV": -7.5, "upper_mark_eV": -7.4}}, "states_at_the_fermi_level_per_eV_per_atom": 0.34, "mean_states_per_eV_per_atom_in_ranges_from_the_fermi_level": {"−1.5 to 0 eV": 0.34, "−0.3 to 0 eV": 0.33, "0 to 0.3 eV": 0.33, "0 to 1.5 eV": 0.28}, "shares_at_the_fermi_level_percent": {"Pt 5d": 6, "the rest": 94}, "states_at_the_fermi_level_per_eV_per_atom_of_its_element": {"Pt 5d": 0.12, "Zn 3d": 0.005}}, "ground_state": {"method": "r²SCAN", "program": "our DFT code", "energy_above_hull_meV_per_atom": 37, "magnetic_order": "none"}, "notes_on_the_results": {"notes": ["Within 1.5 eV of the Fermi level the density of states, per eV and atom and averaged over about 0.1 eV, is highest (0.39) at −1.00 eV. Within 1.5 eV of the Fermi level it is lowest (0.23) at +0.90 eV.", "The rest of the states lies in shells that aren't named, such as most elements' outer s, or in no orbital, as between the atoms. At the Fermi level it is so large that the named shells are a poor description. Most metals' empty p shells aren't projected on, so their neighbours' counts and shares take in part of that weight."]}, "run_times": {"this_property": ["Our DFT code, r²SCAN single point with density of states (11 atoms, 9×9×9 k-mesh, 16×16×16 k-mesh for the density of states): 50 s on 16 vCPUs (AMD EPYC)."]}}